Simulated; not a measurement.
{"formula": "YSc2Sn", "space_group": "P4/mmm", "property": "optical response and colour of a metal", "method": {"name": "r²SCAN", "program": "dft", "known_error": "In our tests on 21 metals, its reflectance near 633 nm missed the measured one by 4 percentage points in the median, but by 19 to 28 in copper, TiN and AuAl₂, and in an earlier test by 38 in VN."}, "notes": ["The spectrum is that of independent particles, without local fields or spin–orbit coupling. The free electrons' damping isn't calculated, but taken as 0.1 eV. The transitions between bands are smeared by 0.1 eV, and their lifetimes, which would smooth peaks and dips, are left out.", "A reflectance is a flat surface's at normal incidence, and the colour is that of its mirror reflection in daylight. They and ε are means over polarisations. The film is free-standing and has that mean ε, and the sunlight is AM1.5G. The sphere is far smaller than the wavelength, and a value for a range is a mean over photon energy. The dip is the lowest clear local minimum from 390 to 750 nm, and its place is only rough.", "These are the figures of the magnetic order that is given, and can change much with that order. The plasma energy and colour can be far off if the moments are false.", "The lowest plasmon is taken as the first energy at which ε₁ rises through zero with an ε₂ under 2, or under 5 if that zero is sharp. The strongest peak of energy loss can lie far higher. Over 8 eV ε₁ often grazes zero, so the plasmon can be many eV wide, and another zero could have counted. Its energy hasn't been tested against measurement.", "The remaining notes are on the crystal's structure and ground state.", "r²SCAN can give a metal moments that are too large, or that the real one lacks, and can choose the wrong order."], "structure": {"cell": {"a": 4.631, "c": 4.671}, "sites": [["Y", "1a", 0, 0, 0], ["Sc", "2e", 0, 0.5, 0.5], ["Sn", "1c", 0.5, 0.5, 0]], "relaxed_in": "r²SCAN", "starting_structure": "a calculated one from the Alexandria database"}, "values": {"unscreened_plasma_energy_of_free_electrons_eV": 3.13, "least_unscreened_plasma_energy_over_polarisations_eV": 2.93, "polarisation_of_plasmon_and_onset": "none, as they are those of the mean ε", "lowest_plasmon_eV": 13.76, "interband_onset_eV": null, "reflectance_percent": {"450 nm": 43, "550 nm": 46, "633 nm": 45, "650 nm": 44}, "permittivity_at_633_nm": {"ε1": 3.5, "ε2": 15}, "dip_in_reflectance": {"wavelength_nm": 400, "reflectance_percent": 36}, "interband_ε2": {"0.5 eV": 48, "0.75 eV": 36, "1 eV": 23, "1.25 eV": 18, "1.5 eV": 15, "2 eV": 15, "3 eV": 8.8, "5 eV": 12}, "colour_CIELAB": {"L*": 73, "a*": -3, "b*": 4, "C*": 5}, "sunlight_absorbed_by_an_opaque_piece_percent": 50, "daylight_through_a_10_nm_film_percent": 31, "width_of_hyperbolic_range_eV": 0.0, "absorption_of_a_small_sphere_in_water_um2_per_um3": {"400 to 700 nm": 19, "700 to 1350 nm": 8.1}, "mean_interband_ε2_from_800_to_2500_nm": 26}, "ground_state": {"method": "r²SCAN", "program": "dft", "energy_above_hull_meV_per_atom": 102, "magnetic_order": "ferromagnetic"}, "notes_on_the_results": {"notes": ["The free electrons' plasma energy is 3.13 eV (3.2 across c and 2.9 along c). The mean ε₁ first rises through zero at 1.56 eV, but with an ε₂ of 14 that is too damped to count as a plasmon. The lowest zero that is sharp, or has little loss, is the plasmon at 13.76 eV.", "Up to 8 eV, the mean ε₂ of the transitions between bands has a local peak of 12 at 5.0 eV. It is already over 1 at 0.3 eV, the lowest energy that is looked at, so no onset is given. A clear window, in which it stays under 1 just above the plasmon, is looked for only where the plasmon lies under 5 eV.", "The absorption of a small sphere of it in water has no strong, clear peak between 0.5 and 5 eV, but rises to 43 μm² per μm³ by 5 eV. The sphere's plasmon needs ε₁ near −3.5 and a small ε₂.", "From 4.63 eV to 5.02 eV, ε₁ is negative for one polarisation and positive for another, and that is the widest of several such stretches. But to count as hyperbolic it has to be larger in size than ε₂ in both, and no such range is 0.05 eV wide. Within that stretch it comes nearest at 4.86 eV, where ε is 1.4 + 10i across c and −1.7 + 12i along c.", "The remaining notes are on the crystal's structure and ground state.", "Another structure of this formula, one from Alexandria in space group Cmcm, lies 79 meV per atom below the crystal."]}, "run_times": {"this_property": ["r²SCAN single point with independent-particle optics (4 atoms, 1,960 k-points, 490-point k-mesh for the optics, 71 bands, k·p interpolation between the k-points, spin-polarised): 42 s on 4 vCPUs (AMD EPYC)."]}}